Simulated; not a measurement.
{"formula": "C4H11NO2S", "space_group": "Pmn2_1", "property": "relaxed structure and formation energy", "method": {"name": "r²SCAN+rVV10", "program": "dft", "known_error": "On molecular and organic crystals with hydrogen in our tests, none with a Hubbard U, it put 14 formation energies 0.1 eV per atom below their measured enthalpies, and made volumes 5% too small, on average. Its competing phases and elements may have used any of our builds. Put on one zero, their energies agreed within 0.13 meV per atom in nine of ten, but about one magnetic run in fifty ended in another state."}, "notes": ["The hull is built from a list of measured and predicted phases of these elements, in the same method. Most of those were relaxed by a learned potential and then loosely by DFT, which in a few left the potential's cell as it was.", "The formation energy leaves out zero-point energy, which matters with so much hydrogen, and in our tests those of compounds rich in N–H bonds lay 0.06 to 0.19 eV per atom below their measured enthalpies.", "The cohesive energy is relative to free atoms, and not to free molecules.", "An organic compound can lie far above the hull and still keep, since its bonds change only over high barriers.", "The groups are judged by their atoms' distances, and leave out bonds to metals.", "A label such as C1 counts that element's sites, in the structure's order.", "The formation energy is relative to graphite, H₂ molecules, O₂ molecules, N₂ molecules and orthorhombic S₈.", "Our list of phases has no other structure of this formula, so none was compared.", "In a crystal of molecules, the gap in r²SCAN+rVV10 was typically 35 to 45% narrower than by G₀W₀ in our tests."], "structure": {"cell": {"a": 7.871, "b": 6.507, "c": 6.191}, "sites": [["C", "2a", 0, 0.1884, 0], ["C", "2a", 0, 0.2164, 0.245], ["C", "4b", 0.159, 0.1244, 0.3463], ["H", "2a", 0, 0.0237, 0.966], ["H", "4b", 0.1133, 0.2559, 0.9275], ["H", "4b", 0.11, 0.4979, 0.6252], ["H", "4b", 0.1565, 0.9589, 0.3169], ["H", "4b", 0.1627, 0.1486, 0.5205], ["H", "4b", 0.2253, 0.8127, 0.7755], ["O", "4b", 0.1574, 0.5748, 0.2078], ["N", "2a", 0, 0.539, 0.5495], ["S", "2a", 0, 0.4922, 0.2922]], "relaxed_in": "r²SCAN+rVV10", "before_relaxation": {"source": "a measured one from the Crystallography Open Database", "space_group": "Pmn2_1", "cell": {"a": 7.733, "b": 6.629, "c": 6.587}, "sites": [["C", "2a", 0, 0.2017, 0], ["C", "2a", 0, 0.224, 0.2315], ["C", "4b", 0.1631, 0.1311, 0.3242], ["H", "2a", 0, 0.062, 0.969], ["H", "4b", 0.093, 0.264, 0.94], ["H", "4b", 0.095, 0.496, 0.587], ["H", "4b", 0.161, 0.989, 0.301], ["H", "4b", 0.162, 0.148, 0.473], ["H", "4b", 0.244, 0.813, 0.77], ["O", "4b", 0.1601, 0.576, 0.2068], ["N", "2a", 0, 0.5294, 0.5257], ["S", "2a", 0, 0.4925, 0.2836]]}}, "values": {"formation_energy_eV_per_atom": -0.383, "energy_above_hull_meV_per_atom": 117, "cohesive_energy_eV_per_atom": 4.07, "band_gap_eV": 6.6, "gap_is_direct": false, "least_direct_gap_eV": 6.86, "density_g_per_cm3": 1.44, "volume_Å3_per_atom": 8.34, "magnetic_order": "none", "covalent_groups_of_non_metals_per_formula_unit": {"C4H11NO2S": 1}, "dimensions_of_bonding": 0, "is_polar": true, "nearest_neighbours_Å": {"H–N": 1.02, "C–H": 1.09, "O–S": 1.45, "C–C": 1.52}, "neighbours": {"C1 and C3": "3 H at 1.09 Å and 1 C at 1.52 to 1.53 Å", "C2": "3 C (2 at 1.52 and 1 at 1.53 Å) and 1 S at 1.82 Å", "H1, H2, H4, H5 and H6": "1 C at 1.09 Å", "H3": "1 N at 1.02 Å, facing 1 O at 1.96 Å (N–H···O 168°)", "O": "1 S at 1.45 Å", "N": "2 H at 1.02 Å (116° apart) and 1 S at 1.62 Å", "S": "2 O at 1.45 Å (118° apart), 1 N at 1.62 Å and 1 C at 1.82 Å"}, "lowest_mixture_of_other_formulas": [{"formula": "H2O", "space_group": "R-3", "share_of_atoms": 0.316, "formation_energy_eV_per_atom": -1.067, "structure_is_from": "the Materials Project"}, {"formula": "(NH4)2S", "space_group": "Fm-3m", "share_of_atoms": 0.217, "formation_energy_eV_per_atom": -0.377, "structure_is_from": "OQMD"}, {"formula": "CH4", "space_group": "I-43m", "share_of_atoms": 0.197, "formation_energy_eV_per_atom": -0.258, "structure_is_from": "the Materials Project"}, {"formula": "C", "share_of_atoms": 0.171}, {"formula": "(NH4)2S5", "space_group": "P2_1/c", "share_of_atoms": 0.099, "formation_energy_eV_per_atom": -0.3, "structure_is_from": "the Materials Project"}], "energy_above_that_mixture_meV_per_atom": 117}, "measured": ["Measured at 100 K: a = 7.733 Å, b = 6.629 Å and c = 6.587 Å (Liniger et al., Journal of the American Chemical Society, 2017; COD 4126462). The relaxed volume is 6.1% smaller. In the measured cell, the relaxed fractional coordinates put every atom but H within 0.12 Å of its measured place, and every H within 0.28 Å. A measured place of H is often rough, above all where it was found with X-rays, which hardly see H and put it too near the atom that it is bonded to.", "Measured: volume 8.89 Å³/atom (100 K, diffraction)."], "notes_on_the_results": {"notes": ["DFT reaches this structure both by itself and after a learned potential has taken the relaxation's first steps. No distortion of lower symmetry was looked for, except any that an order of spins or orbitals brings, so the crystal may be unstable against one.", "Its volume ends 6% smaller and its cell's c ends 6% shorter than in the measured structure from which it began. The calculation leaves out thermal and zero-point expansion.", "The strongest bonds, judged by their lengths, form separate C₄H₁₁O₂NS groups, and the shortest contact between those is H–O at 1.96 Å. Between atoms other than H it is O–N at 2.96 Å.", "The relaxed crystal is itself among the listed phases, and the Materials Project or the COD lists a sample in its space group.", "No moments survive from a start with parallel spins.", "The band gap is indirect, from the zone-boundary point k = (0, 0.5, 0) to Γ. The least direct gap lies at a point near k = (0, 0.42, 0). Here k is in the reciprocal axes of the conventional cell."]}, "run_times": {"relaxation_and_ground_state": ["The learned potential PET-MAD, first guess at the structure, which DFT may not use (38 atoms): 28 s on 4 vCPUs (AMD EPYC).", "r²SCAN+rVV10 single point, 2 runs (38 atoms, 36 k-points, spin-polarised): 13 to 18 s each on 16 vCPUs.", "r²SCAN+rVV10 relaxation, 5 runs (38 atoms): from 8 s (36 k-points, 2 steps) to 29 s (36 k-points, 14 steps) on 16 vCPUs (AMD EPYC), summing to 81 s.", "r²SCAN+rVV10 single point with band energies, 3 runs (38 atoms, 36 k-points): from 8 s (bands at 8 k-points) to 14 s (bands at 56 k-points) on 16 vCPUs (AMD EPYC), summing to 30 s.", "Together these used 40 vCPU-minutes."]}}